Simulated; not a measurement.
{"formula": "Ni2PtSn", "space_group": "Fm-3m", "property": "Mössbauer parameters", "of": {"nucleus": "119Sn"}, "method": {"name": "r²SCAN", "program": "dft", "known_error": "In our tests its isomer shifts missed 27 measured ones by 0.12 mm/s on average, and its splittings were typically a quarter off, and too large for tin(II)."}, "notes": ["The parameters are for atoms at rest. Velocities are for the γ ray of 23.87 keV.", "The isomer shift is against CaSnO₃ or SnO₂, from the density at the nucleus by a straight line that is fitted to the measured shifts of 27 sites. How well it ranks similar crystals hasn't been tested.", "The values leave out spin–orbit coupling."], "values": {"sites": {"Sn": {"isomer_shift_mm_per_s": 1.33, "quadrupole_splitting_mm_per_s": 0}}}, "structure": {"cell": {"a": 6.052}, "sites": [["Ni", "8c", 0.25, 0.25, 0.25], ["Pt", "4a", 0, 0, 0], ["Sn", "4b", 0.5, 0.5, 0.5]], "relaxed_in": "r²SCAN", "starting_structure": "a calculated one from the Alexandria database"}, "ground_state": {"method": "r²SCAN", "program": "dft", "energy_above_hull_meV_per_atom": 117, "magnetic_order": "none"}, "notes_on_the_results": {"notes": ["By Löwdin's projections, Sn's valence shell holds 1.41 s and 3.04 p electrons. These counts move charge from anions to cations, so they compare only between sites with like neighbours, and to about 0.03 electron. In a few test crystals an s electron was worth about +3.6 mm/s of shift, and a p electron −0.4.", "The remaining notes are on the crystal's structure and ground state.", "Another structure of this formula, one from OQMD in space group P4/mmm, lies 77 meV per atom below the crystal."]}, "run_times": {"this_property": ["r²SCAN single point with electric field gradients, 2 runs (4 atoms): 12 s (19×19×19 k-mesh) and 14 s (26×26×26 k-mesh) on 4 vCPUs (AMD EPYC).", "r²SCAN single point (4 atoms, 16×16×16 k-mesh): 7 s on 4 vCPUs (AMD EPYC).", "Together these used 2.2 vCPU-minutes."]}}